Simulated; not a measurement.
{"material": "amorphous Bi₅₅Pb₂₇Si₁₈ oxide", "family": "optical oxide films and glasses", "design": {"base": "Bi", "second": "Pb", "second_percent": 27, "third": "Si", "third_percent": 18, "fourth": null, "fourth_percent": 0}, "nominal_atomic_percent": {"Bi": 22.4, "O": 59.27, "Pb": 11.0, "Si": 7.33}, "method": "One cell of this glass, which learned potentials quenched from the melt and DFT then relaxed. One cell's values scatter about the glass's. Springs kept the hot anions from pairing. So fast a quench leaves more disorder than a real glass has, and the composition may really crystallise or unmix. VASP then calculated the cells in r²SCAN+rVV10 at one k-point, without spin. A cell counts as relaxed if no force is over 0.15 eV/Å. A learned potential proposes how the ions follow a strain or a field, and directions in which it slides are pinned. That can leave one cell's modulus a fifth too high. The moduli are Voigt's averages, an upper bound. Neighbours are counted within 1.32 times the cation's usual distance to its three nearest anions, and their means are over the cations. The mean bond length averages each kind of bond's median. The formation energy is from the elements' crystals and molecules, whose runs had their own cutoff and k-meshes, with no correction. The electrons' responses are plain r²SCAN's. ε∞ and the Born charges are from our DFT code, by perturbation theory on a 3×3×3 mesh, and the ions' part of κ from its r²SCAN+rVV10 forces at one k-point. For the charges and the ions' part, our DFT code first relaxed each cell's atoms and volume again, in r²SCAN+rVV10. ε∞, the other values and any relaxed structure shown are of the cells as VASP had relaxed them. The spectrum is VASP's, of independent electrons on a 2×2×2 mesh, with the empty bands raised by HSE06's shift. Tauc's line is fitted where α is 30,000 to 200,000 per cm, and no gap is given where it ends well below the cells' lowest transitions. The index is at 633 nm, from our DFT code's ε∞, with that spectrum's dispersion.", "check_against_measurements": {"summary": "Against measurements on dense films and bulk glasses of oxides and oxynitrides, this method's mean error, and its root-mean-square error in a change, were: density 1% low and 5% (45 cases); Young's modulus 18% low and 21% (29 cases); index 1% high and 3% (34 cases); dielectric constant κ 3% low and 37% (76 cases); Tauc gap 13% low and 23% (31 cases, and 1 with no value). Over amorphous materials of all sorts, they were 1% high and 2% for 50 bond lengths, and 1% high and 13% for 53 coordination numbers. No formation energy or thermal conductivity was compared. Those cases had ε∞, the Born charges and the forces from VASP, so the index and κ with our DFT code's haven't been compared with measurements.", "properties": {"density": {"bar": "met", "least_change_taken_as_resolved": "12%"}, "Young's modulus": {"bar": "missed, with an error in a change of 21% (23% among films), against a bar of 11% and 64% for predicting no change", "least_change_taken_as_resolved": "26%"}, "refractive index": {"bar": "missed, with an error in a change of 4.1% among films, against a bar of 3.5% and 19% for predicting no change", "least_change_taken_as_resolved": "7%"}, "dielectric constant κ": {"bar": "missed, with an error in a change of 37% (45% among films), against a bar of 15% and 90% for predicting no change", "least_change_taken_as_resolved": "57%"}, "Tauc gap": {"bar": "missed, with an error in a change of 23%, against a bar of 9% and 39% for predicting no change", "least_change_taken_as_resolved": "26%"}, "mean bond length": {"bar": "missed, with an error in a change of 2.7% among films, against a bar of 2% and 22% for predicting no change", "least_change_taken_as_resolved": "4%"}, "mean coordination number": {"bar": "missed, with an error in a change of 13% (15% among films), against a bar of 10% and 69% for predicting no change", "least_change_taken_as_resolved": "17%"}}}, "atoms_in_the_cell": {"Bi": 22, "O": 60, "Pb": 11, "Si": 8}, "density_g_per_cm3": 7.675, "youngs_modulus_gpa": null, "mean_coordination": 4.561, "mean_bond_length_angstrom": 2.187, "formation_energy_ev_per_atom": -1.701, "static_dielectric_constant": 20.141, "refractive_index": 2.245, "tauc_gap_ev": 3.376, "bulk_modulus_gpa": null, "shear_modulus_gpa": null, "electronic_dielectric_constant": 4.708, "hse06_gap_between_levels_at_gamma_ev": 3.577, "failures": [], "structure_from_the_learned_potential": {"cubic_cell_side_angstrom": 12.136, "positions_angstrom": {"Bi": [[8.065, 10.024, 10.891], [10.154, 3.24, 0.757], [2.333, 6.776, 4.194], [11.908, 10.182, 5.711], [8.767, 0.605, 4.881], [10.956, 8.921, 8.9], [5.215, 8.743, 4.443], [4.704, 5.619, 6.872], [4.815, 4.863, 2.375], [10.166, 1.947, 8.292], [11.736, 8.89, 12.104], [5.46, 0.111, 1.739], [8.166, 10.421, 7.247], [2.005, 10.238, 2.448], [8.463, 4.923, 7.881], [1.987, 6.447, 9.863], [11.401, 0.058, 10.879], [5.159, 8.027, 0.411], [6.316, 1.705, 7.71], [0.598, 5.589, 1.32], [1.495, 4.221, 6.847], [1.63, 1.399, 1.074]], "O": [[5.367, 7.523, 7.841], [1.534, 12.041, 6.186], [0.376, 7.681, 10.42], [4.609, 6.67, 5.068], [11.24, 0.402, 5.596], [10.867, 3.045, 10.008], [11.52, 1.563, 0.737], [6.232, 3.261, 2.4], [0.849, 12.105, 2.468], [11.362, 8.128, 4.822], [1.432, 3.722, 0.344], [11.347, 4.162, 2.232], [1.57, 9.581, 0.532], [7.767, 3.105, 8.667], [10.174, 7.57, 2.417], [5.796, 10.336, 2.537], [9.587, 5.578, 4.795], [0.367, 5.276, 5.407], [8.903, 3.114, 2.701], [3.416, 10.245, 6.035], [7.502, 0.861, 2.504], [2.712, 6.039, 7.412], [3.082, 11.499, 8.279], [11.048, 5.008, 11.682], [0.409, 5.051, 9.364], [6.389, 0.315, 9.344], [0.613, 9.327, 7.468], [4.088, 0.822, 10.767], [10.065, 3.669, 7.102], [11.646, 9.789, 2.833], [0.115, 1.697, 7.669], [10.712, 10.986, 0.308], [9.839, 5.453, 9.416], [5.984, 11.574, 11.881], [9.384, 10.583, 9.112], [10.1, 9.763, 6.706], [6.374, 2.016, 11.447], [2.547, 5.977, 11.979], [3.164, 4.022, 10.384], [3.696, 8.148, 3.069], [7.084, 7.998, 3.638], [9.573, 8.443, 10.866], [5.77, 6.126, 0.996], [4.081, 3.831, 0.687], [7.197, 8.405, 0.107], [7.923, 10.81, 4.862], [7.216, 6.467, 9.509], [4.937, 7.558, 10.456], [6.876, 9.113, 9.367], [4.907, 2.88, 8.725], [8.418, 0.41, 6.992], [0.723, 7.53, 2.776], [12.019, 10.203, 10.299], [3.317, 4.05, 5.693], [3.971, 0.875, 6.22], [2.368, 5.29, 2.714], [7.312, 2.274, 4.686], [3.261, 11.574, 1.226], [1.325, 0.323, 11.375], [1.119, 2.325, 5.315]], "Pb": [[5.755, 3.95, 10.629], [2.902, 1.94, 9.228], [2.869, 9.195, 7.986], [10.889, 6.536, 6.27], [10.78, 11.911, 2.331], [10.667, 3.63, 4.426], [7.982, 9.839, 2.766], [2.994, 10.866, 11.157], [8.446, 6.223, 3.0], [3.277, 2.198, 4.548], [8.495, 6.556, 11.436]], "Si": [[11.131, 4.655, 10.085], [6.098, 7.663, 9.293], [0.427, 1.123, 6.182], [3.093, 11.723, 6.671], [2.83, 4.346, 11.925], [5.735, 0.694, 10.809], [7.444, 2.427, 3.042], [11.427, 8.212, 3.193]]}}, "structure_relaxed_by_dft": {"cubic_cell_side_angstrom": 12.037, "positions_angstrom": {"Bi": [[8.059, 9.964, 10.898], [10.057, 3.23, 0.707], [2.321, 6.685, 4.217], [11.855, 10.09, 5.638], [8.692, 0.545, 4.827], [10.938, 8.823, 8.836], [5.197, 8.663, 4.417], [4.662, 5.533, 6.85], [4.76, 4.828, 2.355], [9.961, 1.961, 8.265], [11.648, 8.816, 12.019], [5.412, 0.103, 1.683], [8.108, 10.354, 7.298], [2.005, 10.14, 2.473], [8.356, 4.954, 7.763], [2.043, 6.388, 9.78], [11.309, 0.077, 10.727], [5.083, 7.969, 0.435], [6.22, 1.675, 7.531], [0.596, 5.557, 1.314], [1.412, 4.172, 6.85], [1.656, 1.418, 1.055]], "O": [[5.341, 7.514, 7.732], [1.516, 11.949, 6.194], [0.362, 7.606, 10.31], [4.581, 6.571, 5.026], [11.123, 0.359, 5.58], [10.713, 3.064, 9.998], [11.43, 1.539, 0.7], [6.074, 3.112, 2.43], [0.851, 12.029, 2.471], [11.214, 8.07, 4.753], [1.395, 3.709, 0.272], [11.247, 4.127, 2.219], [1.618, 9.502, 0.534], [7.678, 3.1, 8.528], [10.139, 7.434, 2.321], [5.714, 10.202, 2.494], [9.429, 5.524, 4.802], [0.338, 5.244, 5.363], [8.78, 3.124, 2.659], [3.389, 10.165, 5.939], [7.471, 0.808, 2.588], [2.662, 5.999, 7.402], [3.152, 11.421, 8.214], [10.953, 5.061, 11.594], [0.398, 5.025, 9.247], [6.297, 0.266, 9.177], [0.664, 9.178, 7.388], [4.086, 0.882, 10.718], [10.005, 3.687, 7.053], [11.548, 9.71, 2.76], [0.057, 1.675, 7.673], [10.57, 10.893, 0.253], [9.74, 5.473, 9.323], [5.928, 11.406, 11.722], [9.369, 10.574, 9.112], [10.051, 9.724, 6.674], [6.474, 1.93, 11.301], [2.592, 5.963, 11.957], [3.128, 4.09, 10.25], [3.674, 8.041, 3.033], [7.041, 7.881, 3.591], [9.545, 8.36, 10.834], [5.734, 6.037, 0.919], [4.031, 3.724, 0.679], [7.146, 8.34, 0.157], [7.761, 10.679, 4.866], [7.107, 6.368, 9.409], [4.861, 7.55, 10.341], [6.897, 9.03, 9.317], [4.856, 2.886, 8.623], [8.317, 0.452, 6.97], [0.768, 7.491, 2.768], [12.022, 10.142, 10.202], [3.267, 4.045, 5.673], [3.959, 0.886, 6.118], [2.338, 5.159, 2.752], [7.286, 2.295, 4.719], [3.247, 11.524, 1.25], [1.351, 0.371, 11.232], [1.057, 2.321, 5.32]], "Pb": [[5.782, 3.888, 10.524], [2.863, 1.931, 9.158], [2.918, 9.096, 7.921], [10.77, 6.512, 6.238], [10.689, 11.858, 2.279], [10.551, 3.583, 4.416], [7.925, 9.744, 2.746], [2.972, 10.777, 11.041], [8.371, 6.112, 2.932], [3.179, 2.228, 4.459], [8.421, 6.482, 11.375]], "Si": [[11.027, 4.671, 10.0], [6.05, 7.623, 9.204], [0.384, 1.105, 6.189], [3.096, 11.637, 6.604], [2.821, 4.332, 11.819], [5.723, 0.655, 10.669], [7.363, 2.394, 3.065], [11.341, 8.132, 3.132]]}}, "notes_on_the_results": {"why_null": "Values of youngs_modulus_gpa, bulk_modulus_gpa and shear_modulus_gpa that aren't known to be sound are left out."}, "run_times": ["r²SCAN response to a field in our DFT code, 8 runs (98 to 101 atoms): 37 to 45 s each on one H100.", "r²SCAN+rVV10 relaxation in our DFT code, 4 runs (98 to 101 atoms): 150 to 216 s each on 8 vCPUs (AMD EPYC).", "r²SCAN+rVV10 force constants in our DFT code, along moves proposed by the learned potential PET-MAD-S 1.6, 4 runs (98 to 101 atoms): 189 to 487 s each on 8 vCPUs (AMD EPYC, Intel Xeon)."]}